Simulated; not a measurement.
{"formula": "Y3GeN2", "space_group": "P6_3/mmc", "property": "band gap", "method": {"name": "HSE06, without phonons or spin–orbit coupling", "program": "dft", "known_error": "In our tests HSE06 closed several narrow gaps, of up to 0.3 eV, and an optical one of 0.75 eV. A zero can also be false where the real crystal has a lower symmetry."}, "notes": ["The calculation keeps the crystal's symmetry, so it could miss a gap that needs orbitals or charges to order, or atoms to pair."], "values": {"band_gap_eV": 0.0}, "structure": {"cell": {"a": 3.501, "c": 19.948}, "sites": [["Y", "2a", 0, 0, 0], ["Y", "4f", "1/3", "2/3", 0.1367], ["Ge", "2b", 0, 0, 0.25], ["N", "4f", "1/3", "2/3", 0.5726]], "relaxed_in": "r²SCAN", "starting_structure": "a calculated one from the Open Quantum Materials Database"}, "ground_state": {"method": "r²SCAN", "program": "dft", "energy_above_hull_meV_per_atom": 106, "band_gap_eV": 0.0, "magnetic_order": "none"}, "run_times": {"this_property": ["HSE06 single point with band energies (12 atoms, 128 k-points, bands at 4 k-points): 1.8 min on 16 vCPUs (AMD EPYC)."]}}